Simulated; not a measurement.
{"formula": "La2PdPt4As3", "space_group": "P-4m2", "property": "plasma frequency and Fermi velocity", "method": {"name": "r²SCAN", "program": "The DFT code and BoltzTraP2 26.3.1", "known_error": "In our tests on 28 metals, its plasma frequencies missed the measured ones by 13% in the median and were mostly too high, most of all in the magnets Fe and FeSn, at 1.7 and 2.6 times the measured."}, "notes": ["BoltzTraP2 interpolated the bands from 1680 irreducible k-points. The sums over the Fermi surface are at 300 K, without spin–orbit coupling. The plasma frequency is Drude's, unscreened. All electrons are taken to have one mean free path λ, which isn't calculated. Correlations that make electrons heavier are left out."], "values": {"plasma_frequency_eV": 3.5, "rms_fermi_velocity_1e5_m_per_s": 4.33, "resistivity_times_mean_free_path_1e-16_ohm_m2": 18.0, "lowest_plasma_frequency_eV": 1.95, "highest_plasma_frequency_eV": 4.06, "resistivity_times_mean_free_path_along_best_axis_1e-16_ohm_m2": 13.4, "resistivity_times_mean_free_path_along_worst_axis_1e-16_ohm_m2": 57.8}, "structure": {"cell": {"a": 4.406, "c": 10.155}, "sites": [["La", "2g", 0, 0.5, 0.2478], ["Pd", "1a", 0, 0, 0], ["Pt", "1c", 0.5, 0.5, 0.5], ["Pt", "1d", 0, 0, 0.5], ["Pt", "2g", 0, 0.5, 0.8641], ["As", "1b", 0.5, 0.5, 0], ["As", "2g", 0, 0.5, 0.6271]], "relaxed_in": "r²SCAN", "starting_structure": "a calculated one from the Alexandria database"}, "ground_state": {"method": "r²SCAN", "program": "dft", "energy_above_hull_meV_per_atom": 115, "magnetic_order": "none"}, "notes_on_the_results": {"notes": ["The plasma frequency is 4.06 eV in the ab plane and 1.95 along c, with a root mean square of 3.50. On their own k-mesh, these sums have 0.49 states per eV and atom at the Fermi level.", "The resistivity times λ is 13.4 × 10⁻¹⁶ Ω m² in the ab plane and 57.8 along c, with a harmonic mean of 18.0."]}, "run_times": {"this_property": ["r²SCAN single point with band energies (10 atoms, 256 k-points, bands at 50 k-points): 34 s on 4 vCPUs (Intel Xeon).", "r²SCAN single point with band energies, 9 runs (10 atoms, 256 k-points): from 20 s (bands at 115 k-points) to 52 s (bands at 660 k-points) on 16 vCPUs, summing to 6.0 min.", "BoltzTraP2, band interpolation and Boltzmann transport, 5 runs (10 atoms, 6 bands): from 3 s (270 irreducible k-points) to 18 s (1,680 irreducible k-points) on 4 vCPUs, summing to 33 s.", "Together these used 1.7 vCPU-hours."]}}